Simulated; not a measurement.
{"material": "amorphous Al₀.₈Zn₀.₂O₁.₄ on monolayer WS₂", "family": "amorphous insulators on monolayer channels", "design": {"channel": "WS2", "host": "Al", "guest": "Zn", "share": 0.2, "nitrogen": 0}, "what": "one periodic stack of amorphous Al₀.₈Zn₀.₂O₁.₄ and monolayer WS₂, with two interfaces", "formula": "Al48W12Zn12H8O88S24", "method": "A stack is periodic, with one perfect trigonal prismatic sheet of 12 formula units between the two faces of a film of the insulator. The film was melted and quenched alone by the learned potential PET-MAD, with every mass set to 25 u, and four hydrogens on each face, which extra anions balance (two H₂O in an oxide). Restraints kept it within 21 Å, the anions apart, and each hydrogen on an anion near its face. That potential, with D3's dispersion, laid the sheet on the film and set the stack's height. Then r²SCAN+rVV10 relaxed its atoms for up to about eight steps at Γ, and r²SCAN at one other k-point lined up the sheet and the film's middle by the potentials at their atoms. The insulator's edges are medians over 6 cells of the glass alone, which PET-MAD quenched and r²SCAN relaxed. They are from PBE0 with 1/ε∞ of exact exchange, in one snapshot of PET-MAD's zero-point and 300 K vibrations. The sheet is cut from the 2H crystal, as r²SCAN+rVV10 relaxes that. Its edges are the free sheet's in HSE06, each moved as spin–orbit coupling moves r²SCAN's. The code is our DFT code, but for the crystal, the spin–orbit shifts and the glass's ε∞, which are VASP's.", "check_against_measurements": {"summary": "This method failed its check, against 20 barriers for holes by photoemission on MoS₂ and WS₂ of one or more layers. A change of insulator was 1.31 eV off (root mean square), where 0.5 was allowed and predicting no change gives 1.28. The values were 1.0 eV off, and the worst, one each of TiO₂ and ZnO, 2.5 eV. Three changes of channel on silica were 0.95 eV off, against 0.57. Six conduction edges by internal photoemission were from 0.4 eV too low to 1.4 eV too high. These figures are from before hydrogen was tethered to the anions in the melt. The channel's gap, which the barrier for electrons subtracts, is unchecked, as are the density, the permittivity and the bonds.", "properties": {}}, "caveats": ["The barriers rest on the dipoles of the film's faces, which the potential and the assumed amount of hydrogen set, and the standard errors leave that out. The potential feels no long-range field, and nothing keeps a film unpolarised. So a stack's barriers are for the film's middle, between faces whose own can differ by 2 eV. An insulator that is grown on a sheet may meet it quite differently, and its screening of the sheet's gap isn't included.", "A stack has a gap if r²SCAN gives it over 0.3 eV at its one k-point. The others are averaged in, and the mean is unsound if they are the majority.", "By our own rule, a cell is partly crystallised if its cations' strongest Bragg peak is over half a perfect crystal's. Glassy ones have 0.15 to 0.4 of it, and some lie between.", "The hybrid's gaps of these glasses can miss those of real films by about 2 eV either way. Silica's is 9.9 eV against a measured 8.9 (Afanas'ev and Stesmans, 2000).", "The quick quench leaves defects in some films, such as molecules of water, or silicon with under four anions."], "against_photoemission": "This very pair wasn't compared. In the check's Al₂O₃ on monolayer WS₂, the barrier for holes is 0.32 eV above one group's measured value. This design may miss by another amount.", "this_stack": {"electron_barrier_ev": 1.25, "hole_barrier_ev": 3.114, "r2scan_gap_at_one_k_point_ev": 2.394}, "mean_of_all_stacks": {"electron_barrier_ev": 1.305, "hole_barrier_ev": 3.057, "percent_with_a_gap": 100.0}, "partly_crystallised": false, "strongest_bragg_peak_of_the_cations": 0.219, "closest_pair_across_without_hydrogen": {"atoms": "S–O", "angstrom": 2.93}, "hydrogens_on_no_anion": 0, "quench_ps": 14.4, "structure_from_learned_potential": {"lattice_angstrom": [[10.97, 0.0, 0.0], [-5.485, 9.5, 0.0], [0.0, 0.0, 26.741]], "sites_fractional": [["W", 0.1906, 0.6877, 0.0524], ["S", 0.8562, 0.3539, 0.9927], ["S", 0.8569, 0.3522, 0.1092], ["W", 0.3569, 0.0208, 0.0525], ["S", 0.0248, 0.6885, 0.9943], ["S", 0.023, 0.6859, 0.1109], ["W", 0.1905, 0.1866, 0.0523], ["S", 0.8579, 0.8535, 0.9941], ["S", 0.8567, 0.8543, 0.111], ["W", 0.3569, 0.5208, 0.0525], ["S", 0.024, 0.1862, 0.9933], ["S", 0.024, 0.1879, 0.1101], ["W", 0.524, 0.8544, 0.0528], ["S", 0.1914, 0.522, 0.9936], ["S", 0.1888, 0.5193, 0.1101], ["W", 0.5248, 0.354, 0.0523], ["S", 0.1901, 0.019, 0.9942], ["S", 0.1908, 0.0217, 0.1111], ["W", 0.6921, 0.6871, 0.0523], ["S", 0.3588, 0.3552, 0.9946], ["S", 0.3573, 0.3545, 0.1103], ["W", 0.8569, 0.0203, 0.0521], ["S", 0.5246, 0.6874, 0.9952], ["S", 0.5252, 0.687, 0.1105], ["W", 0.69, 0.1863, 0.0515], ["S", 0.3575, 0.8539, 0.9941], ["S", 0.3571, 0.8547, 0.1109], ["W", 0.8571, 0.5202, 0.0517], ["S", 0.5231, 0.1871, 0.9935], ["S", 0.5249, 0.1879, 0.1105], ["W", 0.0239, 0.8539, 0.0529], ["S", 0.6907, 0.5206, 0.9935], ["S", 0.6909, 0.5202, 0.1105], ["W", 0.0233, 0.3531, 0.0512], ["S", 0.6894, 0.0189, 0.9936], ["S", 0.6909, 0.0214, 0.1106], ["O", 0.6187, 0.1713, 0.761], ["Zn", 0.8329, 0.406, 0.8784], ["O", 0.1571, 0.9541, 0.7432], ["O", 0.5935, 0.6921, 0.5975], ["Al", 0.961, 0.7332, 0.6013], ["O", 0.0006, 0.0593, 0.7149], ["O", 0.5745, 0.8934, 0.5241], ["O", 0.3171, 0.4628, 0.8465], ["O", 0.8109, 0.6301, 0.6349], ["Al", 0.2621, 0.9532, 0.3076], ["Al", 0.2059, 0.6791, 0.6259], ["O", 0.2096, 0.4824, 0.7581], ["Al", 0.1163, 0.3695, 0.2899], ["O", 0.0137, 0.4465, 0.2806], ["Al", 0.7834, 0.3471, 0.4627], ["Al", 0.3613, 0.1539, 0.3982], ["Al", 0.8355, 0.915, 0.4066], ["O", 0.9092, 0.4479, 0.7449], ["Al", 0.1757, 0.1251, 0.7417], ["Zn", 0.0857, 0.0861, 0.4702], ["O", 0.1286, 0.368, 0.357], ["O", 0.8109, 0.3947, 0.4007], ["Al", 0.6179, 0.1214, 0.2885], ["Al", 0.2539, 0.5337, 0.3856], ["O", 0.5022, 0.7125, 0.8817], ["O", 0.6878, 0.0964, 0.2336], ["O", 0.5637, 0.6569, 0.7968], ["O", 0.5102, 0.7789, 0.287], ["O", 0.8763, 0.2269, 0.6758], ["O", 0.6858, 0.5256, 0.7308], ["O", 0.7045, 0.4001, 0.8216], ["O", 0.6145, 0.4927, 0.355], ["O", 0.3562, 0.2659, 0.3201], ["O", 0.4015, 0.1699, 0.4691], ["O", 0.0044, 0.221, 0.8682], ["Al", 0.4931, 0.7549, 0.5678], ["O", 0.6652, 0.0309, 0.3339], ["O", 0.2423, 0.4831, 0.4485], ["O", 0.4434, 0.1238, 0.8485], ["Al", 0.4035, 0.5192, 0.4828], ["O", 0.2796, 0.9691, 0.3742], ["O", 0.4229, 0.027, 0.5502], ["O", 0.8365, 0.3814, 0.5902], ["O", 0.7014, 0.771, 0.3689], ["Al", 0.0955, 0.8129, 0.7851], ["O", 0.3896, 0.7977, 0.6091], ["O", 0.0988, 0.8714, 0.8479], ["O", 0.4147, 0.5546, 0.362], ["Al", 0.5074, 0.1609, 0.7113], ["O", 0.2286, 0.0978, 0.6293], ["O", 0.7024, 0.3066, 0.3008], ["O", 0.2114, 0.1699, 0.409], ["Al", 0.223, 0.4709, 0.5682], ["O", 0.3225, 0.4825, 0.6215], ["O", 0.1764, 0.5698, 0.6778], ["O", 0.4536, 0.8913, 0.4292], ["Al", 0.0784, 0.3582, 0.4778], ["Al", 0.3343, 0.2598, 0.6591], ["Al", 0.6206, 0.6417, 0.7354], ["Zn", 0.39, 0.843, 0.2558], ["Al", 0.0104, 0.1796, 0.67], ["Al", 0.6011, 0.0679, 0.5296], ["O", 0.4324, 0.0346, 0.2798], ["O", 0.0753, 0.194, 0.2745], ["O", 0.1409, 0.0089, 0.2884], ["Al", 0.5711, 0.8516, 0.4589], ["O", 0.4383, 0.5425, 0.7196], ["O", 0.2036, 0.6656, 0.3827], ["Al", 0.8338, 0.1287, 0.834], ["O", 0.497, 0.3845, 0.6336], ["Zn", 0.2594, 0.0452, 0.8618], ["O", 0.1952, 0.2041, 0.7975], ["O", 0.671, 0.2715, 0.6769], ["O", 0.1247, 0.7792, 0.6313], ["Al", 0.3772, 0.5387, 0.7848], ["Al", 0.451, 0.4496, 0.317], ["O", 0.8138, 0.8772, 0.2826], ["Al", 0.8016, 0.2582, 0.7328], ["Al", 0.769, 0.2413, 0.6284], ["O", 0.2072, 0.7856, 0.2852], ["Al", 0.2421, 0.1928, 0.2689], ["O", 0.939, 0.8868, 0.4495], ["O", 0.0128, 0.1561, 0.6073], ["O", 0.0059, 0.2026, 0.4445], ["O", 0.7278, 0.9711, 0.432], ["Al", 0.2975, 0.0213, 0.5065], ["Al", 0.0842, 0.2069, 0.387], ["O", 0.1684, 0.7169, 0.7646], ["O", 0.537, 0.2033, 0.3827], ["Al", 0.4874, 0.5053, 0.5934], ["Al", 0.1025, 0.5543, 0.7406], ["Al", 0.2796, 0.8356, 0.4134], ["Al", 0.5678, 0.5958, 0.399], ["Al", 0.8009, 0.5161, 0.7738], ["Al", 0.8514, 0.4418, 0.2689], ["O", 0.642, 0.0866, 0.5966], ["O", 0.3782, 0.6938, 0.2065], ["O", 0.4194, 0.0139, 0.6714], ["O", 0.9452, 0.8831, 0.599], ["Al", 0.0838, 0.0548, 0.5882], ["Al", 0.1872, 0.2777, 0.8512], ["Al", 0.663, 0.7693, 0.8494], ["O", 0.2961, 0.4609, 0.2732], ["O", 0.2268, 0.1902, 0.8978], ["O", 0.3692, 0.6082, 0.5343], ["Zn", 0.6898, 0.4565, 0.6621], ["O", 0.9649, 0.664, 0.5419], ["O", 0.1997, 0.2915, 0.6877], ["O", 0.4778, 0.4396, 0.4398], ["Al", 0.6702, 0.8749, 0.3176], ["O", 0.6937, 0.4125, 0.496], ["Al", 0.9811, 0.0139, 0.2974], ["Al", 0.4565, 0.9839, 0.6119], ["O", 0.3103, 0.2186, 0.21], ["Al", 0.6761, 0.3671, 0.3606], ["O", 0.6819, 0.1643, 0.4775], ["O", 0.1546, 0.0391, 0.5295], ["Zn", 0.0721, 0.6298, 0.3224], ["O", 0.7433, 0.2054, 0.8618], ["O", 0.5399, 0.6809, 0.4539], ["O", 0.9581, 0.4185, 0.4911], ["O", 0.5619, 0.5656, 0.2675], ["Zn", 0.7547, 0.6644, 0.2965], ["Al", 0.441, 0.622, 0.2527], ["O", 0.1522, 0.3304, 0.5299], ["O", 0.124, 0.5543, 0.5779], ["O", 0.372, 0.2052, 0.7168], ["O", 0.7185, 0.8074, 0.7081], ["O", 0.8823, 0.5938, 0.3034], ["O", 0.9539, 0.0425, 0.3609], ["Al", 0.5192, 0.3534, 0.4869], ["Al", 0.9256, 0.7191, 0.8635], ["O", 0.4572, 0.4318, 0.5328], ["Al", 0.9548, 0.498, 0.5487], ["O", 0.786, 0.7413, 0.878], ["O", 0.8046, 0.4391, 0.2073], ["Zn", 0.8254, 0.9695, 0.7522], ["O", 0.8665, 0.1746, 0.7715], ["O", 0.758, 0.9455, 0.8248], ["Zn", 0.6238, 0.0786, 0.4028], ["Zn", 0.2083, 0.9411, 0.6757], ["O", 0.2077, 0.8638, 0.47], ["Zn", 0.7687, 0.7868, 0.6405], ["Al", 0.2744, 0.4799, 0.6895], ["O", 0.9121, 0.6869, 0.7948], ["Al", 0.6058, 0.2138, 0.8256], ["Zn", 0.0041, 0.7855, 0.4861], ["O", 0.943, 0.5884, 0.8932], ["H", 0.4055, 0.2387, 0.2062], ["H", 0.2961, 0.636, 0.1866], ["H", 0.7013, 0.1541, 0.2048], ["H", 0.8692, 0.5144, 0.1862], ["H", 0.2975, 0.2398, 0.923], ["H", 0.5013, 0.7404, 0.9156], ["H", 0.3777, 0.5418, 0.8703], ["H", 0.9943, 0.2056, 0.9043]]}, "structure_after_r2scan": {"lattice_angstrom": [[10.97, 0.0, 0.0], [-5.485, 9.5, 0.0], [0.0, 0.0, 26.741]], "sites_fractional": [["W", 0.2561, 0.7087, 0.0482], ["S", 0.9218, 0.3748, 0.9891], ["S", 0.9226, 0.3747, 0.1067], ["W", 0.4232, 0.042, 0.0481], ["S", 0.0899, 0.709, 0.9896], ["S", 0.0896, 0.7078, 0.1073], ["W", 0.2558, 0.208, 0.0486], ["S", 0.9236, 0.8752, 0.99], ["S", 0.9233, 0.875, 0.1076], ["W", 0.4238, 0.5422, 0.0484], ["S", 0.0873, 0.2073, 0.9906], ["S", 0.0895, 0.2085, 0.1075], ["W", 0.5896, 0.8747, 0.0486], ["S", 0.2562, 0.5414, 0.9896], ["S", 0.2549, 0.5402, 0.1062], ["W", 0.5901, 0.3751, 0.0485], ["S", 0.2558, 0.0408, 0.9899], ["S", 0.2569, 0.0418, 0.1072], ["W", 0.7567, 0.7088, 0.0486], ["S", 0.4237, 0.3754, 0.9901], ["S", 0.4232, 0.3752, 0.107], ["W", 0.9223, 0.0412, 0.049], ["S", 0.5911, 0.7085, 0.9902], ["S", 0.5898, 0.7085, 0.1075], ["W", 0.7557, 0.2081, 0.0483], ["S", 0.4231, 0.8749, 0.9895], ["S", 0.423, 0.8761, 0.1068], ["W", 0.9232, 0.5421, 0.048], ["S", 0.5899, 0.209, 0.9894], ["S", 0.5893, 0.208, 0.1071], ["W", 0.09, 0.8748, 0.0487], ["S", 0.756, 0.5422, 0.9897], ["S", 0.7566, 0.5424, 0.1068], ["W", 0.0881, 0.3742, 0.0482], ["S", 0.7564, 0.0412, 0.9897], ["S", 0.7556, 0.0417, 0.1074], ["O", 0.6038, 0.1676, 0.7629], ["Zn", 0.8237, 0.4077, 0.8778], ["O", 0.1421, 0.9501, 0.7432], ["O", 0.5765, 0.6863, 0.599], ["Al", 0.945, 0.7276, 0.6025], ["O", 0.9836, 0.0544, 0.7166], ["O", 0.5571, 0.8861, 0.5251], ["O", 0.303, 0.4594, 0.8469], ["O", 0.7949, 0.625, 0.6362], ["Al", 0.248, 0.9482, 0.3086], ["Al", 0.1899, 0.6724, 0.6271], ["O", 0.1948, 0.4786, 0.7598], ["Al", 0.1011, 0.364, 0.2901], ["O", 0.9962, 0.4387, 0.2815], ["Al", 0.7665, 0.3401, 0.4646], ["Al", 0.3435, 0.1422, 0.4017], ["Al", 0.8209, 0.9092, 0.4077], ["O", 0.8932, 0.4443, 0.7459], ["Al", 0.1595, 0.1206, 0.7424], ["Zn", 0.0703, 0.0813, 0.4715], ["O", 0.1144, 0.3613, 0.3573], ["O", 0.7914, 0.3876, 0.4027], ["Al", 0.6038, 0.1146, 0.2901], ["Al", 0.2391, 0.5273, 0.3858], ["O", 0.4842, 0.7155, 0.8818], ["O", 0.6727, 0.087, 0.2355], ["O", 0.55, 0.6547, 0.798], ["O", 0.4938, 0.7734, 0.2898], ["O", 0.8602, 0.2211, 0.6775], ["O", 0.6687, 0.5204, 0.7315], ["O", 0.691, 0.3988, 0.8226], ["O", 0.5995, 0.4863, 0.3555], ["O", 0.3404, 0.2626, 0.3183], ["O", 0.3844, 0.1626, 0.4717], ["O", 0.9934, 0.217, 0.869], ["Al", 0.4759, 0.7481, 0.5687], ["O", 0.6517, 0.0253, 0.3357], ["O", 0.2274, 0.4771, 0.4491], ["O", 0.431, 0.1256, 0.8516], ["Al", 0.3884, 0.5125, 0.4836], ["O", 0.262, 0.9604, 0.3756], ["O", 0.4069, 0.0195, 0.5523], ["O", 0.8232, 0.3784, 0.5925], ["O", 0.6862, 0.7652, 0.3704], ["Al", 0.0782, 0.8092, 0.7852], ["O", 0.3735, 0.791, 0.6106], ["O", 0.082, 0.8714, 0.8474], ["O", 0.4001, 0.5473, 0.3632], ["Al", 0.4921, 0.156, 0.713], ["O", 0.2137, 0.0933, 0.6304], ["O", 0.6871, 0.2983, 0.3036], ["O", 0.197, 0.1639, 0.4103], ["Al", 0.2062, 0.4621, 0.5693], ["O", 0.3052, 0.474, 0.623], ["O", 0.16, 0.5634, 0.6792], ["O", 0.4381, 0.8836, 0.4298], ["Al", 0.0629, 0.3522, 0.4781], ["Al", 0.3198, 0.2552, 0.6603], ["Al", 0.6058, 0.6384, 0.7365], ["Zn", 0.3788, 0.841, 0.2563], ["Al", 0.9943, 0.1742, 0.6716], ["Al", 0.5854, 0.0608, 0.5311], ["O", 0.4189, 0.0298, 0.2816], ["O", 0.0595, 0.1879, 0.275], ["O", 0.1263, 0.0029, 0.2888], ["Al", 0.5558, 0.8447, 0.4597], ["O", 0.423, 0.5409, 0.7211], ["O", 0.1874, 0.658, 0.3829], ["Al", 0.8207, 0.1269, 0.8357], ["O", 0.482, 0.3798, 0.635], ["Zn", 0.2432, 0.0464, 0.8581], ["O", 0.1793, 0.1915, 0.8001], ["O", 0.6558, 0.2657, 0.6784], ["O", 0.1085, 0.7725, 0.6326], ["Al", 0.364, 0.54, 0.786], ["Al", 0.4363, 0.4449, 0.3171], ["O", 0.798, 0.8702, 0.2837], ["Al", 0.7859, 0.254, 0.7342], ["Al", 0.7542, 0.2363, 0.6298], ["O", 0.1947, 0.7815, 0.2854], ["Al", 0.2259, 0.186, 0.2682], ["O", 0.9246, 0.8817, 0.4506], ["O", 0.9986, 0.152, 0.6089], ["O", 0.9914, 0.1971, 0.4446], ["O", 0.7136, 0.9649, 0.4337], ["Al", 0.2813, 0.013, 0.5086], ["Al", 0.0704, 0.2006, 0.3872], ["O", 0.1511, 0.7122, 0.7657], ["O", 0.5181, 0.1954, 0.3849], ["Al", 0.4714, 0.4995, 0.5946], ["Al", 0.0868, 0.5496, 0.742], ["Al", 0.2635, 0.8266, 0.4143], ["Al", 0.5535, 0.589, 0.3999], ["Al", 0.7851, 0.5132, 0.7743], ["Al", 0.8323, 0.4298, 0.2692], ["O", 0.6276, 0.0809, 0.5981], ["O", 0.377, 0.6997, 0.2061], ["O", 0.4047, 0.0085, 0.6732], ["O", 0.9297, 0.878, 0.601], ["Al", 0.0681, 0.0494, 0.5896], ["Al", 0.1759, 0.2743, 0.8523], ["Al", 0.6461, 0.7681, 0.851], ["O", 0.2799, 0.4617, 0.2736], ["O", 0.2295, 0.1988, 0.8988], ["O", 0.3529, 0.6, 0.5357], ["Zn", 0.6753, 0.4503, 0.6627], ["O", 0.9513, 0.6593, 0.5433], ["O", 0.1845, 0.2852, 0.6901], ["O", 0.4651, 0.4335, 0.4413], ["Al", 0.6553, 0.8687, 0.3192], ["O", 0.6776, 0.4043, 0.499], ["Al", 0.9659, 0.0075, 0.2979], ["Al", 0.4423, 0.9777, 0.6138], ["O", 0.2893, 0.2149, 0.2084], ["Al", 0.6564, 0.3577, 0.3624], ["O", 0.6658, 0.1572, 0.479], ["O", 0.1362, 0.0293, 0.5308], ["Zn", 0.0574, 0.6238, 0.3202], ["O", 0.7328, 0.2071, 0.8632], ["O", 0.5246, 0.674, 0.4551], ["O", 0.9416, 0.4112, 0.4926], ["O", 0.5466, 0.5612, 0.2679], ["Zn", 0.7397, 0.6582, 0.2959], ["Al", 0.4274, 0.6201, 0.2537], ["O", 0.1355, 0.3228, 0.5304], ["O", 0.1085, 0.5471, 0.5792], ["O", 0.3572, 0.2007, 0.718], ["O", 0.7034, 0.8042, 0.7093], ["O", 0.867, 0.588, 0.2999], ["O", 0.9396, 0.0354, 0.3617], ["Al", 0.5037, 0.3468, 0.4888], ["Al", 0.9099, 0.7194, 0.8635], ["O", 0.4406, 0.425, 0.5341], ["Al", 0.9397, 0.4925, 0.5498], ["O", 0.7682, 0.7372, 0.879], ["O", 0.7763, 0.4017, 0.2079], ["Zn", 0.8089, 0.9658, 0.7541], ["O", 0.8525, 0.1728, 0.7732], ["O", 0.7423, 0.9437, 0.8264], ["Zn", 0.6098, 0.0722, 0.4041], ["Zn", 0.1935, 0.9355, 0.6763], ["O", 0.1939, 0.8572, 0.4714], ["Zn", 0.7529, 0.7823, 0.6417], ["Al", 0.2586, 0.4744, 0.691], ["O", 0.8947, 0.6849, 0.7948], ["Al", 0.5928, 0.2128, 0.8273], ["Zn", 0.9911, 0.7839, 0.4881], ["O", 0.9332, 0.5903, 0.8921], ["H", 0.3871, 0.2451, 0.2039], ["H", 0.2984, 0.6445, 0.1843], ["H", 0.6917, 0.1499, 0.2078], ["H", 0.8223, 0.4768, 0.1843], ["H", 0.3219, 0.2531, 0.9134], ["H", 0.4694, 0.7684, 0.9072], ["H", 0.3575, 0.5347, 0.872], ["H", 0.9829, 0.2125, 0.9052]]}, "definitions": "The barrier for holes is the channel's valence edge less the insulator's, and that for electrons is the insulator's conduction edge less the channel's. By our own rule, the glass's valence edge passes over one filled level for every 20 anions, which in oxides usually puts it 0.2 to 0.7 eV under the highest, and with nitrogen can put it further. Its conduction edge passes over up to as many empty levels that are spread over fewer than ten atoms.", "run_times": ["r²SCAN and HSE06 on the channel in our DFT code, 2 runs (3 to 12 atoms): 22 to 28 s each on 16 vCPUs (AMD EPYC, Intel Xeon).", "melt, quench and vibrations of the glass with PET-MAD, 6 runs (132 atoms): 2,350 to 3,470 s each on 4 vCPUs (AMD EPYC).", "r²SCAN relaxation of the glass in our DFT code, 6 runs (132 atoms): 108 to 522 s each on 16 vCPUs (AMD EPYC, Intel Xeon).", "levels of the glass in our DFT code, once with HSE06 and twice with dielectric-dependent PBE0, 6 runs (132 atoms): 245 to 534 s each on 16 vCPUs (AMD EPYC, Intel Xeon).", "melt and quench of the film with PET-MAD, 16 runs (156 atoms): 2,107 to 2,993 s each on 4 vCPUs (AMD EPYC).", "relaxation of the sheet on the film with PET-MAD and D3, 16 runs (192 atoms): 374 to 849 s each on 4 vCPUs (AMD EPYC).", "r²SCAN+rVV10 relaxation of the stack in our DFT code, 16 runs (192 atoms): 47 to 209 s each on 16 vCPUs (AMD EPYC, Intel Xeon)."]}